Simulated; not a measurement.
{"formula": "SrNb5O13", "space_group": "Pbcm", "property": "electric field gradients and quadrupole couplings", "method": {"name": "r²SCAN", "program": "dft", "known_error": "In our tests on 74 crystals, none a known magnet or with a U, 83 quadrupole couplings lay typically 10% from the measured ones, but small ones can be far off, and in four salts with nearly degenerate d orbitals Fe's Mössbauer splittings were mostly 1.6 to 3 times too large."}, "notes": ["The gradients are for atoms at rest. Vzz is the tensor's principal value of largest size. A coupling is the size of eQVzz/h, for the isotope's tabulated quadrupole moment Q (Stone, IAEA, INDC(NDS)-0833, 2021). A site's number counts its element's sites in the structure's order.", "The gradients are those of the magnetic state, whose order, uneven filling of the orbitals or slight distortion can give a site a gradient or an asymmetry that the structure's symmetry forbids. Where it makes a site's atoms differ, the largest is given. An NQR line leaves out the hyperfine field of that order, which would split it.", "The remaining notes are on the crystal's structure and ground state.", "Without a U, r²SCAN can turn an insulating oxide or halide with moments into a metal.", "r²SCAN can give a metal moments that are too large, or that the real one lacks, and can choose the wrong order."], "caution": "Some of these results are doubtful; see the notes after them.", "values": {"sites": {"Sr": {"Vzz_1e21_V_per_m2": 10.4, "asymmetry": 0.76, "isotope": "87Sr", "quadrupole_coupling_size_MHz": 76.7, "highest_NQR_line_MHz": 12.2}, "Nb1": {"Vzz_1e21_V_per_m2": -15.8, "asymmetry": 0.9, "Vzz_axis": "along c", "isotope": "93Nb", "quadrupole_coupling_size_MHz": 122, "highest_NQR_line_MHz": 19.0}, "Nb2": {"Vzz_1e21_V_per_m2": 5.66, "asymmetry": 0.28, "Vzz_axis": "at 56° to its shortest bond (to O)", "isotope": "93Nb", "quadrupole_coupling_size_MHz": 43.8, "highest_NQR_line_MHz": 7.26}, "Nb3": {"Vzz_1e21_V_per_m2": 3.98, "asymmetry": 0.86, "Vzz_axis": "at 77° to its shortest bond (to O)", "isotope": "93Nb", "quadrupole_coupling_size_MHz": 30.8, "highest_NQR_line_MHz": 4.81}, "O1": {"Vzz_1e21_V_per_m2": 0.78, "asymmetry": 0.46, "isotope": "17O", "quadrupole_coupling_size_MHz": 0.481, "highest_NQR_line_MHz": 0.139}, "O2": {"Vzz_1e21_V_per_m2": 1.94, "asymmetry": 0.14, "isotope": "17O", "quadrupole_coupling_size_MHz": 1.2, "highest_NQR_line_MHz": 0.359}, "O3": {"Vzz_1e21_V_per_m2": -1.86, "asymmetry": 0.66, "isotope": "17O", "quadrupole_coupling_size_MHz": 1.15, "highest_NQR_line_MHz": 0.323}, "O4": {"Vzz_1e21_V_per_m2": -2.9, "asymmetry": 0.56, "isotope": "17O", "quadrupole_coupling_size_MHz": 1.8, "highest_NQR_line_MHz": 0.511}, "O5": {"Vzz_1e21_V_per_m2": 3.12, "asymmetry": 0.83, "isotope": "17O", "quadrupole_coupling_size_MHz": 1.93, "highest_NQR_line_MHz": 0.524}, "O6": {"Vzz_1e21_V_per_m2": -2.38, "asymmetry": 0.56, "isotope": "17O", "quadrupole_coupling_size_MHz": 1.48, "highest_NQR_line_MHz": 0.42}, "O7": {"Vzz_1e21_V_per_m2": -1.09, "asymmetry": 0.81, "isotope": "17O", "quadrupole_coupling_size_MHz": 0.676, "highest_NQR_line_MHz": 0.185}}}, "structure": {"cell": {"a": 5.666, "b": 10.82, "c": 16.287}, "sites": [["Sr", "4d", 0.2314, 0.1702, 0.25], ["Nb", "4c", 0.3178, 0.25, 0], ["Nb", "8e", 0.1674, 0.5627, 0.0799], ["Nb", "8e", 0.3331, 0.6336, 0.6365], ["O", "4d", 0.3932, 0.8296, 0.25], ["O", "8e", 0.0929, 0.5112, 0.6493], ["O", "8e", 0.1162, 0.7178, 0.1305], ["O", "8e", 0.1269, 0.104, 0.5062], ["O", "8e", 0.3628, 0.6265, 0.5113], ["O", "8e", 0.396, 0.2462, 0.1141], ["O", "8e", 0.4148, 0.0001, 0.6402]], "relaxed_in": "r²SCAN", "starting_structure": "a guess, made by putting other elements into another crystal's structure, and relaxing or resizing it with learned potentials"}, "ground_state": {"method": "r²SCAN", "program": "dft", "energy_above_hull_meV_per_atom": 22, "magnetic_order": "ferromagnetic", "kind_of_order_is_decided_in_this_method": false}, "notes_on_the_results": {"notes": ["By Löwdin's projections, Nb1's d orbitals hold 3.02 electrons, and dxy + dx²−y² − (dxz + dyz)/2 − dz² is −0.07, with z along the axis of Vzz; Nb2's d orbitals hold 3.04 electrons, and dxy + dx²−y² − (dxz + dyz)/2 − dz² is +0.09, with z along the axis of Vzz; Nb3's d orbitals hold 3.07 electrons, and dxy + dx²−y² − (dxz + dyz)/2 − dz² is −0.07, with z along the axis of Vzz. These counts move charge from anions to cations, so they compare only between sites with like neighbours, and to about 0.03 electron. A positive imbalance makes Vzz more positive, but uneven p orbitals, which aren't counted, often outweigh it.", "At Sr, O1, O2, O3, O4, O5, O6 and O7, a coarser mesh of k-points may change the gradient by up to a quarter, or by 0.04 × 10²¹ V/m² where it is small.", "Where the asymmetry is near 1, Vzz's sign and axis say little.", "The remaining notes are on the crystal's structure and ground state.", "The magnetic order is undecided, since a rougher run with opposed spins, which are slight within the atomic spheres, ended near or below parallel spins and wasn't followed up."]}, "run_times": {"this_property": ["r²SCAN single point with electric field gradients, 2 runs (76 atoms, spin-polarised): 5.5 min (60 k-points) and 6.3 min (120 k-points) on 16 vCPUs (Intel Xeon).", "r²SCAN single point (76 atoms, 135 k-points, spin-polarised): 9.6 min on 16 vCPUs (Intel Xeon).", "Together these used 5.7 vCPU-hours."]}}